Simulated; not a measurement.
{"formula": "Ba6RuAu", "space_group": "R-3", "property": "relaxed structure and formation energy", "method": {"name": "r²SCAN", "program": "dft", "known_error": "On alloys and other crystals with few anions or none in our tests, it missed measured formation enthalpies by 0.05 eV per atom and volumes by 1.5% on average. Its competing phases and elements may have used any of our builds. Put on one zero, their energies agreed within 0.13 meV per atom in nine of ten, but about one magnetic run in fifty ended in another state."}, "notes": ["A learned potential took the relaxation's first steps, and DFT finished it. No distortion of lower symmetry was looked for, except any that an order of spins or orbitals brings, so the crystal may be unstable against one.", "The values with spin–orbit coupling rest on a further run, with no atom moved and the spins started along c. All the others leave it out.", "The hull is built from a list of measured and predicted phases of these elements, in the same method. Most of those were relaxed by a learned potential and then loosely by DFT, which in a few left the potential's cell as it was.", "In our tests the cohesive energies of 22 transition metals missed by 0.4 eV per atom on average, and a compound carries its elements' errors in proportion.", "The states at the Fermi level are averaged over about 0.1 eV.", "The formation energy is relative to bcc Ba, hcp Ru and fcc Au.", "Our list of phases has no other structure of this formula, so none was compared.", "r²SCAN can give a metal moments that are too large, or that the real one lacks, and can choose the wrong order."], "caution": "Some of these results are doubtful; see the notes after them.", "values": {"formation_energy_eV_per_atom": -0.134, "energy_above_hull_meV_per_atom": 84, "cohesive_energy_eV_per_atom": 2.88, "band_gap_eV": 0.0, "states_at_fermi_level_per_eV_per_atom": 0.62, "unenhanced_sommerfeld_coefficient_mJ_per_K2_per_mol_of_atoms": 1.46, "density_g_per_cm3": 4.69, "volume_Å3_per_atom": 49.62, "magnetic_order": "ferromagnetic", "kind_of_order_is_decided_in_this_method": false, "net_moment_μB_per_formula_unit": 1.06, "formation_energy_with_spin_orbit_eV_per_atom": -0.129, "band_gap_with_spin_orbit_eV": 0.0, "states_at_fermi_level_with_spin_orbit_per_eV_per_atom": 0.65, "dimensions_of_bonding": 3, "is_polar": false, "nearest_neighbours_Å": {"Ba–Ru": 3.03, "Ba–Au": 3.32}, "neighbours": {"Ba": "1 Ru at 3.03 Å and 1 Au at 3.32 Å (Ru–Ba–Au 135°)", "Ru": "6 Ba at 3.03 Å [octahedron]", "Au": "6 Ba at 3.32 Å [octahedron]"}, "energy_above_that_mixture_meV_per_atom": 84}, "structure": {"cell": {"a": 7.801, "c": 22.595}, "sites": [["Ba", "18f", 0.0042, 0.3169, 0.0786], ["Ru", "3a", 0, 0, 0], ["Au", "3b", 0, 0, 0.5]], "relaxed_in": "r²SCAN", "before_relaxation": {"source": "a calculated one from the Alexandria database", "space_group": "R-3", "cell": {"a": 7.864, "c": 22.652}, "sites": [["Ba", "18f", 0.0018, 0.3178, 0.0792], ["Ru", "3a", 0, 0, 0], ["Au", "3b", 0, 0, 0.5]]}}, "notes_on_the_results": {"notes": ["A rougher run with slight opposed spins ended close enough in energy to parallel spins that those may not be the lowest, so the kind of order isn't decided."]}, "run_times": {"relaxation_and_ground_state": ["The learned potential PET-MAD, first guess at the structure, which DFT may not use (8 atoms): 13 s on 4 vCPUs (AMD EPYC).", "r²SCAN single point, 5 runs (8 atoms): from 11 s (98 k-points, light settings) to 68 s (98 k-points, spin-polarised, light settings) on 4 vCPUs (Intel Xeon), summing to 3.1 min.", "r²SCAN single point, 4 runs (spin-polarised, light settings): from 8 s (8 atoms, 128 k-points) to 3.8 min (16 atoms, 54 k-points) on 16 vCPUs, summing to 5.8 min.", "r²SCAN relaxation, 4 runs (8 atoms): from 6 s (100 k-points, 5 steps) to 40 s (100 k-points, spin-polarised, 5 steps) on 16 vCPUs, summing to 86 s.", "r²SCAN single point with band energies (8 atoms, 245 k-points, bands at 112 k-points, spin-polarised): 40 s on 16 vCPUs (Intel Xeon).", "r²SCAN single point with density of states (8 atoms, 4×4×4 k-mesh, 8×8×8 k-mesh for the density of states, spin-polarised): 34 s on 16 vCPUs (Intel Xeon).", "r²SCAN+SOC single point with density of states (8 atoms, 4×4×4 k-mesh, 8×8×8 k-mesh for the density of states): 71 s on 16 vCPUs (Intel Xeon).", "Together these used 2.8 vCPU-hours."]}}